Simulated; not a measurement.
{"formula": "Zr6RhAl2", "space_group": "P-62m", "property": "plasma frequency and Fermi velocity", "method": {"name": "r²SCAN", "program": "The DFT code and BoltzTraP2 26.3.1", "known_error": "In our tests on 28 metals, its plasma frequencies missed the measured ones by 13% in the median and were mostly too high, most of all in the magnets Fe and FeSn, at 1.7 and 2.6 times the measured."}, "notes": ["BoltzTraP2 interpolated the bands from 110 irreducible k-points. The sums over the Fermi surface are at 300 K, without spin–orbit coupling. The plasma frequency is Drude's, unscreened. All electrons are taken to have one mean free path λ, which isn't calculated. Correlations that make electrons heavier are left out."], "structure": {"cell": {"a": 8.009, "c": 3.355}, "sites": [["Zr", "3f", 0.4026, 0, 0], ["Zr", "3g", 0.7401, 0, 0.5], ["Rh", "1a", 0, 0, 0], ["Al", "2d", "1/3", "2/3", 0.5]], "relaxed_in": "r²SCAN", "starting_structure": "a calculated one from the Alexandria database"}, "values": {"plasma_frequency_eV": 3.69, "rms_fermi_velocity_1e5_m_per_s": 3.13, "resistivity_times_mean_free_path_1e-16_ohm_m2": 12.6, "lowest_plasma_frequency_eV": 2.28, "highest_plasma_frequency_eV": 5.51, "resistivity_times_mean_free_path_along_best_axis_1e-16_ohm_m2": 6.65, "resistivity_times_mean_free_path_along_worst_axis_1e-16_ohm_m2": 22.8}, "ground_state": {"method": "r²SCAN", "program": "dft", "energy_above_hull_meV_per_atom": 1, "magnetic_order": "none"}, "notes_on_the_results": {"notes": ["The plasma frequency is 2.28 eV in the ab plane and 5.51 along c, with a root mean square of 3.69. On their own k-mesh, these sums have 1.10 states per eV and atom at the Fermi level.", "The resistivity times λ is 22.8 × 10⁻¹⁶ Ω m² in the ab plane and 6.65 along c, with a harmonic mean of 12.6."]}, "run_times": {"this_property": ["r²SCAN single point with band energies, 2 runs (9 atoms, 300 k-points): 23 s (bands at 56 k-points) and 29 s (bands at 110 k-points) on 4 vCPUs (AMD EPYC).", "r²SCAN single point with band energies (9 atoms, 300 k-points, bands at 320 k-points): 20 s on 16 vCPUs (AMD EPYC).", "BoltzTraP2, band interpolation and Boltzmann transport, 2 runs (9 atoms, 9 bands): 5 s (56 irreducible k-points) and 5 s (110 irreducible k-points) on 4 vCPUs (AMD EPYC).", "Together these used 9.5 vCPU-minutes."]}}